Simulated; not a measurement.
{"property": "core-level binding energies and their shifts (XPS)", "surface": "bare amorphous Al₂O₃", "species": "SiMe3(NMe2) ((dimethylamino)trimethylsilane), adsorbed whole. Its N is bonded to 1 Al of the surface.", "structure_from": "r²SCAN+rVV10 in our DFT code relaxed it, after a search with a learned potential. It's the lowest structure found in which the adsorbate stays whole, but the search also met a lower product of a reaction. In that functional it lies at -1.95 eV from the clean slab and the free adsorbate.", "series": ["Core levels after adsorption of SiMe3(NMe2) on bare Al₂O₃, changing its form and face", "Core levels after adsorption of SiMe3(NMe2) on amorphous Al₂O₃, changing how the surface is ended"], "slab": "The slab was cut from a glass that the learned potential PET-MAD-S 1.6 quenched from the melt, and that r²SCAN+rVV10 relaxed to zero stress. Its lower part is held, and carries three split water molecules. That potential placed the water, and annealed the slab, and r²SCAN+rVV10 then chose among several forms. Here its cell has 36 Al, 57 O, 21 H, Si, 5 C and N in all, on 1.11 nm², which makes 0.90 of the added species per nm². This is one patch of 1.1 nm² of one glass, whose sites differ from each other and from other patches'.", "definition": "A binding energy is the energy that takes one electron out of that atom's core shell, with the other electrons relaxed and the nuclei held, as in the main line of an X-ray photoelectron spectrum (XPS). It counts from the clean face's vacuum level, with the substrate's own lines held where they are on the clean face, as spectra are aligned in practice. A measured spectrum counts from the sample's Fermi level, and so lies several eV lower, so it's the distances between the lines here, the substrate's included, that compare with one. A shift is this line less the other, so that a positive one is a higher binding energy. Its initial-state part is the change in the depth of the shell's Kohn–Sham level without a hole, and its final-state part is the rest, which is negative where the hole is better screened. Satellites, multiplets and vibrations are left out.", "method": "Plane-wave PAW DFT in VASP 6.6.1, in r²SCAN, HSE06 and PBEsol, all on that one structure, with a cutoff of 450 eV, real-space projectors, Gaussian smearing of 0.05 eV, the Γ point, and the Coulomb kernel cut off across the vacuum. The PAW files are Al_GW, O, H, Si_GW, C and N_GW. Each energy is the difference of two self-consistent total energies, with and without the hole (ΔSCF). The hole is spherical and has no spin, and the rest of the core is frozen. The runs have no spin. The electron leaves the slab. Our own classical correction turns the thin slab, with a hole in every cell, into a thick solid with one hole. It treats the hole as a charge in a layered dielectric (after Komsa and Pasquarello, Phys. Rev. Lett. 110, 095505, 2013), whose permittivity is the slab's own answer to a field in r²SCAN. With a hole the bands' fillings are held, with few or no empty bands, so VASP's warnings of too few bands and of their order are expected. The energy is minimised until a step gains under 3 meV, or for at most 16 steps (twice, if those still gain over 30), in PBEsol from the ground state's orbitals, and then in each other functional from the last one's. That aims at the state which grows out of the ground state, though where the hole pulls an empty level down, electrons can drift into it. Charges are Bader's, from critic2, and count the hole's own. They're only a rough guide to a shift, since a hole makes its atom's basin swell, and the border between two atoms of one element moves easily. So a species' gain of Bader electrons overstates what the hole draws from the slab, most of all where its atom is bonded to the surface. A bond here is a distance within about 0.4 Å of the sum of two covalent radii.", "scale": "The calculation gives only differences, so each functional is made to match one measured line of each element, which no shift depends on: Si 2p3/2 at 107.1 eV in SiH4 gas (our estimate from the 107.3 eV that Ozaki et al., 2016 give for Si 2p, which we take for the doublet's centre); N 1s at 405.52 eV in NH3 gas (as given by Jana and Herbert, 2023); C 1s at 290.84 eV in CH4 gas (as given by Wang and Chong, 2025); Al 2p3/2 at 72.7 eV from the Fermi level in aluminium (as given by Preobrajenski et al., 2021), with HSE06 made to match r²SCAN on AlCl3 gas instead; O 1s at 539.9 eV in H2O gas (as given by Ozaki et al., 2016). ", "known_errors": "Our lab check was on OH, water and small molecules on oxides, half of them on TiO₂. r²SCAN missed 14 measured shifts between two lines of one element in one sample by 0.30 eV on average, or 11% of their mean size (HSE06 by 0.31 eV and PBEsol by 0.29 eV), and by 1.1 at most, and had the right sign in 14 of the 14 of 0.2 eV or more. It missed 4 distances between lines of unlike elements by 0.34 eV on average, or 0.16% (HSE06 by 0.26 eV and PBEsol by 0.53 eV), and by 0.5 at most. That met our own marks. It had no case like this one, with such a species on this sort of substrate, so these values' errors may be larger. The scale of Al is set in a metallic crystal, and carries over to other materials less well. On such scales r²SCAN's binding energies of gases were off from measurements by -0.1 to +0.1 eV for Sn, -1.2 to -0.3 eV for Ti, -1.1 to -0.3 eV for Cr, +0.3 to +0.4 eV for Fe and +0.2 to +0.9 eV for Co (at most 0.3%), and no other element was tested. A distance between such a line and another element's has that error too, and shifts between like compounds should be surer. On the molecules by which we chose the PAW files, r²SCAN's shifts differed on average from those of all-electron PySCF, whose whole core relaxes, by 0.18 eV for Si (7%; 6 molecules; 0.11 eV in the final-state part alone), 0.04 eV for N (1%; 8 molecules; 0.02 eV in the final-state part alone), 0.05 eV for C (1%; 10 molecules; 0.03 eV in the final-state part alone), 0.15 eV for Al (6%; 6 molecules; 0.09 eV in the final-state part alone) and 0.03 eV for O (2%; 8 molecules; 0.05 eV in the final-state part alone). In tests on a few insulators and semiconductors, a line moved by 0.03 eV on average and 0.16 at most with the holes twice as far apart, at the same coverage (21 holes, in PBEsol); by 0.03 eV on average and 0.10 at most with a thicker slab (9 holes, in PBEsol); by 0.01 eV on average and 0.08 at most with a finer k-mesh (15 holes, in PBEsol); by 0.03 eV on average and 0.13 at most with a cutoff of 600 eV and exact projectors (9 holes, in r²SCAN). Between our thin slabs of one compound, the distance of the substrate's own lines from each other varies by up to about 0.4 eV (0.7 in SrTiO₃). No shift of a surface species from a free molecule was checked against measurements, and such a one also has the error of the face's vacuum level. The lines are for this coverage, and include the field of the species in the other cells. In three PBEsol tests outside metals, a quarter of the coverage moved a line by 0.14 to 0.37 eV, or 14 to 27% of the species' change to the vacuum level. A line also depends on its structure: bonds 0.02 Å shorter moved one molecule's Hf 4f by 0.22 eV.", "substrate": {"about": "Its own lines are of a hole on one atom near the clean slab's middle, which is only 4 Å under its outermost atoms, moved by their initial-state shifts to the mean of that element's atoms there.", "binding_energy_eV": {"Al 2p3/2": {"r²SCAN": 80.01, "HSE06": 79.96, "PBEsol": 79.77}, "O 1s": {"r²SCAN": 536.87, "HSE06": 536.83, "PBEsol": 536.89}}, "standard_deviation_of_those_atoms'_levels_in_r²SCAN_eV": {"Al": 0.31, "O": 0.49}, "electronic_permittivity_in_the_slab's_middle_in_r²SCAN": 2.8, "change_of_the_vacuum_level_from_the_clean_face's_in_r²SCAN_eV": -1.37}, "lines": [{"line": "Si 2p3/2", "atom": "Si1", "which_is": "Si in SiMe3(NMe2), bonded to N and 3 C", "atoms_like_it_with_itself": 1, "bond_lengths_ang": {"N": [1.83], "C": [1.86, 1.86, 1.87]}, "height_over_the_clean_face's_outermost_heavy_atom_ang": 2.7, "binding_energy_eV": {"r²SCAN": 106.92, "HSE06": 106.97, "PBEsol": 106.85}, "shifts": [{"from": "free SiMe3(NMe2)'s Si bonded to N and 3 C", "eV": {"r²SCAN": 1.06, "HSE06": 1.09, "PBEsol": 0.99}, "initial-state_part_in_r²SCAN_eV": 1.79, "final-state_part_in_r²SCAN_eV": -0.73}], "in_r²SCAN": {"bader_charge_without_and_with_the_hole_e": [2.83, 2.01], "species'_gain_of_bader_electrons_with_the_hole": 0.07, "correction_for_the_hole's_images_already_included_eV": 3.24}}, {"line": "N 1s", "atom": "N2", "which_is": "N in SiMe3(NMe2), bonded to 2 C and Si, and to Al of the surface", "atoms_like_it_with_itself": 1, "bond_lengths_ang": {"C": [1.49, 1.49], "Si": [1.83], "surface Al": [2.01]}, "height_over_the_clean_face's_outermost_heavy_atom_ang": 1.7, "binding_energy_eV": {"r²SCAN": 405.51, "HSE06": 405.62, "PBEsol": 405.59}, "shifts": [{"from": "free SiMe3(NMe2)'s N bonded to 2 C and Si", "eV": {"r²SCAN": 1.78, "HSE06": 1.85, "PBEsol": 1.71}, "initial-state_part_in_r²SCAN_eV": 2.74, "final-state_part_in_r²SCAN_eV": -0.96}], "in_r²SCAN": {"bader_charge_without_and_with_the_hole_e": [-1.58, -1.37], "species'_gain_of_bader_electrons_with_the_hole": 0.1, "correction_for_the_hole's_images_already_included_eV": 3.15}}, {"line": "C 1s", "atom": "C3", "which_is": "C in SiMe3(NMe2), bonded to 3 H and N", "atoms_like_it_with_itself": 2, "bond_lengths_ang": {"H": [1.09, 1.09, 1.09], "N": [1.49]}, "height_over_the_clean_face's_outermost_heavy_atom_ang": 2.3, "binding_energy_eV": {"r²SCAN": 291.77, "HSE06": 291.82, "PBEsol": 291.68}, "shifts": [{"from": "free SiMe3(NMe2)'s C bonded to 3 H and N", "eV": {"r²SCAN": 0.61, "HSE06": 0.65, "PBEsol": 0.54}, "initial-state_part_in_r²SCAN_eV": 1.51, "final-state_part_in_r²SCAN_eV": -0.9}], "in_r²SCAN": {"bader_charge_without_and_with_the_hole_e": [0.32, -0.8], "species'_gain_of_bader_electrons_with_the_hole": 0.09, "range_of_the_like_atoms'_initial-state_shifts_from_this_one_eV": [0.0, 0.12], "correction_for_the_hole's_images_already_included_eV": 3.17}}, {"line": "C 1s", "atom": "C4", "which_is": "C in SiMe3(NMe2), bonded to 3 H and Si", "atoms_like_it_with_itself": 3, "bond_lengths_ang": {"H": [1.09, 1.09, 1.09], "Si": [1.86]}, "height_over_the_clean_face's_outermost_heavy_atom_ang": 2.5, "binding_energy_eV": {"r²SCAN": 290.27, "HSE06": 290.31, "PBEsol": 290.26}, "shifts": [{"from": "free SiMe3(NMe2)'s C bonded to 3 H and Si", "eV": {"r²SCAN": 0.59, "HSE06": 0.61, "PBEsol": 0.52}, "initial-state_part_in_r²SCAN_eV": 1.33, "final-state_part_in_r²SCAN_eV": -0.74}], "in_r²SCAN": {"bader_charge_without_and_with_the_hole_e": [-0.71, -1.41], "species'_gain_of_bader_electrons_with_the_hole": 0.06, "range_of_the_like_atoms'_initial-state_shifts_from_this_one_eV": [-0.17, 0.26], "correction_for_the_hole's_images_already_included_eV": 3.22}}, {"line": "Al 2p3/2", "atom": "Al5", "which_is": "surface Al bonded to 3 O, and to N of the species", "atoms_like_it_with_itself": 1, "bond_lengths_ang": {"O": [1.7, 1.71, 1.81], "species N": [2.01]}, "height_over_the_clean_face's_outermost_heavy_atom_ang": -0.1, "binding_energy_eV": {"r²SCAN": 79.01, "HSE06": 78.98, "PBEsol": 78.86}, "shifts": [{"from": "the substrate's own line", "eV": {"r²SCAN": -1.0, "HSE06": -0.99, "PBEsol": -0.91}, "initial-state_part_in_r²SCAN_eV": -1.12, "final-state_part_in_r²SCAN_eV": 0.12}], "in_r²SCAN": {"bader_charge_without_and_with_the_hole_e": [2.46, 2.9], "correction_for_the_hole's_images_already_included_eV": 2.93}}], "agreement_of_the_functionals": {"shifts_whose_sign_they_agree_on": 5, "shifts_whose_sign_they_disagree_on": 0, "their_mean_span": "0.11 eV, or 11% of the shifts' mean size"}, "clean_face's_top_atoms'_binding_energies_in_r²SCAN_eV": ["Al bonded to 4 O, 1.8 Å deep: 80.06", "Al bonded to 5 O, 0.9 Å deep: 79.80", "Al bonded to 5 O, 2.2 Å deep: 80.39", "Al bonded to 3 O, 0.5 Å deep: 79.98"], "structure": {"about": "In Å, with z along the outward normal. The atoms with lines are numbered, and the rest of the species and the slab's nearest atoms follow.", "cell_ang": [[10.363, 0.0, 0.0], [-0.074, 10.699, 0.0], [0.0, 0.0, 26.0]], "atoms": ["Si1 0.00 0.00 0.00", "N2 -0.09 -1.53 -1.00", "C3 -1.11 -2.47 -0.44", "C4 1.65 0.83 -0.25", "Al5 -0.70 -1.04 -2.85", "H 1.77 1.19 -1.27", "H 1.68 1.70 0.41", "H 2.49 0.19 0.01", "C -1.41 1.10 -0.51", "H -1.52 1.90 0.22", "H -2.35 0.56 -0.58", "H -1.21 1.55 -1.48", "C -0.16 -0.51 1.79", "H -1.15 -0.89 2.04", "H 0.02 0.37 2.42", "H 0.58 -1.26 2.08", "C 1.21 -2.24 -1.04", "H 1.96 -1.62 -1.54", "H 1.11 -3.18 -1.60", "H 1.56 -2.48 -0.03", "H -2.06 -1.95 -0.31", "H -0.76 -2.88 0.51", "H -1.28 -3.28 -1.15", "O -2.40 -1.09 -2.73", "O 0.36 0.23 -3.29", "O -0.09 -2.34 -3.94", "O 2.72 -1.21 -3.90", "O -2.48 -3.67 -3.37", "O 2.15 -4.05 -3.93", "O 2.63 1.99 -3.81", "Al 1.87 0.45 -4.06", "Al 1.58 -2.53 -4.41", "Al -3.43 -2.15 -3.66", "Al -1.28 -3.25 -4.90", "O -2.65 -2.09 -5.31", "O -2.50 -6.93 -3.61", "O -0.70 -0.57 -6.30"]}, "run_times": ["the ground state of a slab in VASP, in PBEsol and then r²SCAN and then HSE06, with its answer to a field (121 atoms): 572 s on 16 vCPUs (Intel Xeon).", "a core hole of a slab in VASP, in PBEsol and then r²SCAN and then HSE06, 5 runs (121 atoms): 361 to 495 s each on 16 vCPUs (AMD EPYC, Intel Xeon)."]}